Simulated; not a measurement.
{"material": "amorphous SiO₂/largely crystalline HfO₂ with an oxide layer of Sn, at 10.9×10¹⁴ cations/cm²", "family": "thinner and thicker dipole layers between amorphous silica and largely crystalline hafnia", "design": {"dopant": "Sn", "codopant": null, "share": 50, "cations": 12}, "added_cations_1e14_per_cm2": {"Sn": 10.88}, "method": "Learned potentials made this structure. NEP89 quenched the two films, and PET-MAD relaxed them, and then, with every mass set to 25 u, melted the middle of the stack at 5000 K, held it at 3200 K for 4.5 ps, cooled it to 1400 K in 9 ps and then to 100 K, and relaxed it. r²SCAN at 500 eV (PAW, Γ point, dipole correction) then relaxed it for up to 12 steps, towards 0.12 eV/Å. Atoms tagged 0 stayed where the potentials put them, and those tagged 2 moved as one body. The undoped stacks' and crystalline oxides' values were calculated beforehand in the DFT code, with the same PAW files. A threshold shift is the vacuum step of a blank, which is the same stack with a layer of HfO₂, less this stack's. The blank's layer has as many cations as this one. What HSE06 adds to the blank is taken from a blank with eight. No cell was tested for whether bonds still join the silica to the hafnia.", "check_against_measurements": "At this dose the method failed its check. With La, Al and Y, mean shifts from the blank were 0.37 V off, where predicting no shift gives 0.29, though the three came out in the measured order. From the stack with no layer, which wasn't the check's zero, they were 0.20 V off. The measured values were interpolated or scaled from other doses, and the other elements and quantities are unchecked at this one. No measured shift was compared for Sn.", "limits": "There is no silicon channel, gate metal or fixed charge, and the layer was put at the interface by hand. The potentials have no explicit long-range electrostatics. PET-MAD's energies favour large dipoles more than r²SCAN's do, so it probably exaggerates differences between layers. The slab's free faces can set its gap. The melt's height is fixed by an assumed volume for each oxide, which the added thickness mostly repeats.", "note": "This is one small glass. Its step scatters from glass to glass by 0.6 to 1.2 V, depending on the layer, so only the mean of many is a prediction. A state's shares are as the DFT code divides it among the atoms, and another division would give other shares.", "zero_of_the_shifts": "The blank only adds HfO₂ to HfO₂, which should shift nothing, yet its vacuum step lies 0.41 ± 0.05 V from that of the stack with no layer, for an unknown cause. So the zero of these shifts is unsure by about that much, and those from the blank were mostly more negative than the measured ones.", "threshold_shift_of_all_cells_V": {"mean": 0.073, "standard_error": 0.07, "cells": 122, "mean_from_the_stack_with_no_layer": 0.473}, "r2SCAN": {"vacuum_step_hafnia_less_silica_eV": -1.682, "slab_gap_eV": 3.155, "highest_filled_state_shares": {"Si": 0.01, "O": 0.96, "Hf": 0.01, "Sn": 0.01}, "lowest_empty_state_shares": {"Si": 0.03, "O": 0.59, "Hf": 0.04, "Sn": 0.34}, "threshold_shift_V": 0.977, "largest_force_left_eV_per_angstrom": 0.087, "dopants": {"Sn": {"effective_coordination_number": 5.14, "oxygen_bond_angstrom": 2.031, "share_of_its_oxygens_on_Si": 0.25, "share_of_its_oxygens_on_Hf": 0.66}}, "Si_O_Si_bridges": 42, "oxygens_on_one_Si": 12, "O_O_bonds": 0}, "structure_from_the_learned_potentials": {"cell_angstrom": [10.5, 10.5, 31.0], "elements": "Si Si O O Si O Si O O O O O Si O O O Si O O O O Si O O Si O O O O O Si O O O O O O Si O O Si O O O Si O O O O O O Si O Si O O O Si O Si Si O Si Si Si Si Si O Si O Si O O O O Hf O Hf O O Hf O O Hf Hf Hf O Hf Hf O Hf O O O O O O O O Hf Hf O O O Hf Hf O Hf O O O O O Hf O O Hf Hf O O O Hf O O O O O Hf O O O Hf Hf O O O O Hf Hf Hf O O O O Sn O O Sn Sn Sn O O Sn Sn Sn O O O Sn O Sn O O O O O O Sn O O O O O O O Sn O Sn O O", "tags": "111011001010100101001111001110011000111011100111001000000111101000000110222122221111121121111222212122212212221121122211112111211122212211212121111111111111111111111111111111111111", "positions_angstrom": [[10.059, 6.47, 12.33], [0.066, 3.569, 11.831], [8.889, 6.25, 11.221], [8.092, 8.083, 7.95], [9.376, 2.115, 9.362], [9.479, 7.521, 13.428], [3.524, 4.917, 7.976], [3.116, 3.634, 7.031], [2.736, 8.654, 10.545], [4.098, 6.416, 5.484], [3.099, 2.131, 10.855], [0.769, 2.7, 6.055], [1.636, 8.554, 11.716], [2.774, 8.664, 6.454], [2.64, 6.227, 7.617], [7.838, 1.724, 9.672], [5.498, 5.743, 6.116], [9.605, 3.131, 10.603], [1.29, 6.825, 5.528], [4.812, 10.078, 6.048], [5.206, 8.41, 10.09], [2.3, 3.136, 9.89], [10.301, 4.907, 12.742], [4.536, 0.099, 11.042], [6.309, 0.128, 6.242], [5.06, 5.32, 7.623], [4.553, 7.123, 12.473], [1.386, 3.883, 10.976], [3.282, 4.355, 9.447], [6.863, 2.955, 7.685], [2.055, 2.389, 7.011], [5.279, 2.09, 9.548], [0.57, 9.698, 11.312], [10.346, 6.828, 7.869], [1.585, 2.335, 8.569], [8.13, 5.674, 8.963], [8.568, 10.194, 11.341], [6.515, 3.548, 12.746], [5.088, 1.907, 15.559], [6.619, 6.899, 6.06], [9.776, 9.801, 10.342], [10.045, 0.603, 9.358], [6.266, 6.257, 10.683], [3.594, 10.123, 8.483], [2.75, 7.057, 6.223], [7.32, 4.125, 11.45], [2.965, 6.051, 14.523], [6.81, 8.255, 12.366], [6.418, 1.572, 5.483], [9.166, 7.465, 5.628], [9.569, 8.263, 9.812], [3.431, 10.082, 6.877], [10.021, 4.987, 6.118], [7.791, 7.989, 6.343], [2.642, 0.963, 6.513], [6.151, 4.342, 5.509], [6.517, 0.387, 7.827], [3.447, 1.763, 16.032], [0.935, 7.079, 11.725], [3.995, 9.478, 9.972], [4.639, 1.701, 10.979], [9.66, 3.036, 8.038], [7.638, 5.472, 10.565], [9.029, 7.041, 8.789], [10.364, 6.546, 6.258], [6.956, 3.012, 6.052], [6.589, 1.735, 8.713], [8.534, 3.008, 5.656], [9.867, 3.431, 6.463], [0.061, 2.343, 12.866], [5.704, 7.584, 11.42], [7.341, 9.453, 5.79], [5.904, 7.34, 25.511], [8.296, 9.088, 23.504], [3.096, 0.339, 25.458], [6.412, 3.65, 15.958], [5.575, 2.089, 23.7], [9.713, 0.336, 23.989], [5.903, 0.34, 25.511], [3.047, 9.09, 23.502], [0.291, 7.361, 20.222], [6.376, 1.766, 19.649], [4.231, 3.851, 21.832], [2.858, 2.237, 21.459], [0.182, 3.823, 20.279], [7.048, 9.088, 25.088], [1.179, 1.909, 20.332], [7.807, 1.776, 21.327], [4.462, 7.339, 23.984], [9.099, 2.114, 19.718], [3.018, 9.061, 21.372], [3.664, 0.402, 21.888], [0.164, 7.242, 18.183], [5.575, 5.588, 23.699], [3.046, 2.09, 23.502], [0.654, 0.336, 25.514], [3.046, 5.592, 23.502], [5.392, 3.761, 17.889], [8.344, 3.84, 25.463], [8.01, 5.482, 21.363], [1.799, 5.586, 25.089], [5.903, 3.84, 25.513], [0.324, 9.088, 23.701], [6.942, 8.488, 19.4], [7.049, 5.588, 25.089], [1.799, 2.087, 25.089], [4.073, 5.433, 19.793], [7.048, 2.088, 25.09], [0.654, 3.837, 25.517], [3.094, 3.839, 25.457], [5.402, 5.447, 16.031], [5.596, 10.005, 17.383], [8.296, 2.09, 23.505], [5.53, 7.263, 20.153], [4.347, 9.315, 19.868], [3.096, 7.34, 25.46], [9.712, 7.337, 23.99], [4.463, 3.84, 23.985], [3.935, 2.288, 19.799], [9.446, 3.924, 21.849], [6.934, 7.286, 21.673], [2.778, 5.563, 21.398], [0.324, 5.587, 23.702], [9.469, 0.321, 21.743], [1.674, 3.882, 21.758], [9.471, 7.32, 21.781], [0.323, 2.087, 23.704], [6.494, 0.294, 15.75], [10.049, 2.059, 15.703], [2.394, 5.65, 17.441], [0.656, 7.337, 25.514], [1.8, 9.086, 25.088], [9.712, 3.837, 23.99], [10.472, 3.76, 18.176], [8.345, 7.339, 25.464], [8.345, 0.338, 25.462], [6.945, 3.62, 21.481], [8.009, 8.96, 21.24], [4.463, 0.34, 23.986], [9.723, 8.899, 17.406], [5.574, 9.09, 23.698], [0.683, 9.007, 16.141], [8.296, 5.591, 23.504], [1.791, 7.359, 21.602], [4.258, 5.413, 17.723], [7.98, 9.562, 16.52], [8.11, 4.155, 16.947], [8.42, 9.155, 12.996], [10.483, 0.363, 19.963], [9.234, 2.291, 17.49], [7.533, 2.923, 13.926], [8.35, 7.16, 17.185], [6.581, 8.136, 17.23], [4.807, 0.589, 18.931], [5.488, 3.668, 20.024], [5.844, 4.619, 13.787], [9.277, 5.562, 19.751], [2.852, 3.263, 15.909], [4.876, 6.524, 14.33], [6.893, 0.05, 21.543], [1.333, 9.955, 14.596], [1.379, 9.41, 20.235], [10.099, 0.433, 17.978], [4.244, 7.344, 21.77], [5.469, 2.412, 12.192], [5.068, 7.188, 18.111], [6.547, 5.487, 19.904], [9.147, 1.642, 14.036], [2.199, 8.931, 13.19], [7.526, 0.209, 13.989], [5.806, 8.107, 15.308], [1.268, 5.54, 20.015], [9.428, 9.05, 19.665], [7.404, 1.791, 16.622], [10.006, 10.303, 13.873], [1.845, 4.969, 15.688], [2.729, 0.759, 14.969], [9.555, 5.557, 17.563], [10.462, 5.366, 15.77], [3.459, 1.117, 17.51]]}, "structure_after_r2SCAN": {"cell_angstrom": [10.5, 10.5, 31.0], "elements": "Si Si O O Si O Si O O O O O Si O O O Si O O O O Si O O Si O O O O O Si O O O O O O Si O O Si O O O Si O O O O O O Si O Si O O O Si O Si Si O Si Si Si Si Si O Si O Si O O O O Hf O Hf O O Hf O O Hf Hf Hf O Hf Hf O Hf O O O O O O O O Hf Hf O O O Hf Hf O Hf O O O O O Hf O O Hf Hf O O O Hf O O O O O Hf O O O Hf Hf O O O O Hf Hf Hf O O O O Sn O O Sn Sn Sn O O Sn Sn Sn O O O Sn O Sn O O O O O O Sn O O O O O O O Sn O Sn O O", "tags": "111011001010100101001111001110011000111011100111001000000111101000000110222122221111121121111222212122212212221121122211112111211122212211212121111111111111111111111111111111111111", "positions_angstrom": [[9.964, 6.384, 12.288], [0.052, 3.495, 11.83], [8.711, 6.15, 11.297], [8.092, 8.083, 7.95], [9.374, 2.09, 9.339], [9.405, 7.464, 13.366], [3.524, 4.917, 7.976], [3.116, 3.634, 7.031], [2.635, 8.567, 10.453], [4.098, 6.416, 5.484], [3.047, 2.017, 10.782], [0.769, 2.7, 6.055], [1.542, 8.422, 11.623], [2.774, 8.664, 6.454], [2.64, 6.227, 7.617], [7.835, 1.718, 9.672], [5.498, 5.743, 6.116], [9.624, 3.106, 10.571], [1.29, 6.825, 5.528], [4.812, 10.078, 6.048], [5.098, 8.268, 9.958], [2.292, 3.111, 9.888], [10.285, 4.843, 12.725], [4.475, -0.045, 11.006], [6.309, 0.128, 6.242], [5.06, 5.32, 7.623], [4.31, 6.942, 12.234], [1.408, 3.804, 11.036], [3.262, 4.345, 9.45], [6.863, 2.955, 7.685], [2.055, 2.389, 7.011], [5.233, 2.004, 9.498], [0.526, 9.646, 11.293], [10.346, 6.828, 7.869], [1.585, 2.335, 8.569], [8.13, 5.674, 8.963], [8.472, 10.13, 11.269], [6.403, 3.414, 12.563], [4.692, 1.622, 15.262], [6.619, 6.899, 6.06], [9.734, 9.767, 10.326], [10.018, 0.565, 9.342], [6.131, 6.086, 10.568], [3.594, 10.123, 8.483], [2.75, 7.057, 6.223], [7.233, 3.975, 11.288], [2.552, 5.568, 14.022], [6.621, 8.076, 12.252], [6.418, 1.572, 5.483], [9.166, 7.465, 5.628], [9.526, 8.205, 9.856], [3.431, 10.082, 6.877], [10.021, 4.987, 6.118], [7.791, 7.989, 6.343], [2.642, 0.963, 6.513], [6.151, 4.342, 5.509], [6.517, 0.387, 7.827], [3.065, 1.52, 15.764], [0.788, 6.978, 11.567], [3.921, 9.371, 9.914], [4.566, 1.551, 10.892], [9.66, 3.036, 8.038], [7.55, 5.38, 10.5], [9.029, 7.041, 8.789], [10.364, 6.546, 6.258], [6.956, 3.012, 6.052], [6.589, 1.735, 8.713], [8.534, 3.008, 5.656], [9.867, 3.431, 6.463], [-0.069, 2.279, 12.869], [5.533, 7.404, 11.279], [7.341, 9.453, 5.79], [5.292, 6.883, 25.178], [7.684, 8.632, 23.171], [2.484, -0.118, 25.126], [5.993, 3.338, 15.703], [4.962, 1.633, 23.367], [9.101, -0.121, 23.656], [5.291, -0.117, 25.179], [2.434, 8.634, 23.169], [-0.28, 6.925, 19.931], [5.855, 1.341, 19.316], [3.652, 3.408, 21.492], [2.298, 1.781, 21.126], [-0.372, 3.392, 19.992], [6.435, 8.632, 24.756], [0.615, 1.449, 20.029], [7.234, 1.354, 21.002], [3.85, 6.883, 23.652], [8.561, 1.731, 19.415], [2.458, 8.609, 21.037], [3.094, -0.054, 21.558], [-0.343, 6.843, 17.883], [4.962, 5.132, 23.366], [2.434, 1.634, 23.169], [0.042, -0.12, 25.182], [2.434, 5.136, 23.17], [4.887, 3.378, 17.595], [7.732, 3.384, 25.13], [7.434, 5.05, 21.038], [1.187, 5.13, 24.757], [5.291, 3.384, 25.18], [-0.288, 8.631, 23.369], [6.39, 8.063, 19.083], [6.436, 5.132, 24.757], [1.187, 1.63, 24.757], [3.494, 4.981, 19.435], [6.436, 1.632, 24.757], [0.042, 3.381, 25.185], [2.482, 3.383, 25.125], [4.866, 5.033, 15.726], [5.181, 9.631, 17.077], [7.683, 1.634, 23.172], [4.97, 6.817, 19.811], [3.783, 8.877, 19.521], [2.483, 6.883, 25.128], [9.099, 6.88, 23.657], [3.85, 3.384, 23.652], [3.403, 1.824, 19.484], [8.85, 3.478, 21.529], [6.346, 6.86, 21.344], [2.21, 5.125, 21.06], [-0.289, 5.131, 23.37], [8.882, -0.117, 21.414], [1.115, 3.433, 21.425], [8.88, 6.876, 21.468], [-0.289, 1.631, 23.372], [6.098, -0.03, 15.465], [9.694, 1.793, 15.569], [1.907, 5.521, 16.958], [0.043, 6.88, 25.182], [1.188, 8.629, 24.756], [9.099, 3.38, 23.658], [10.008, 3.384, 17.911], [7.732, 6.883, 25.131], [7.733, -0.119, 25.129], [6.356, 3.178, 21.163], [7.426, 8.526, 20.91], [3.851, -0.116, 23.654], [9.245, 8.501, 17.089], [4.962, 8.634, 23.366], [0.31, 8.674, 15.935], [7.683, 5.135, 23.172], [1.213, 6.92, 21.294], [3.688, 4.988, 17.374], [7.529, 9.152, 16.164], [7.638, 3.798, 16.738], [8.217, 8.996, 12.854], [9.923, -0.086, 19.669], [8.748, 1.919, 17.275], [7.354, 2.78, 13.772], [7.865, 6.771, 16.864], [6.091, 7.742, 16.926], [4.317, 0.142, 18.618], [4.925, 3.232, 19.688], [5.658, 4.475, 13.54], [8.723, 5.152, 19.448], [2.497, 3.049, 15.791], [4.449, 6.172, 14.04], [6.318, -0.375, 21.21], [1.034, 9.67, 14.462], [0.814, 8.976, 19.938], [9.554, 0.019, 17.7], [3.659, 6.88, 21.419], [5.391, 2.236, 12.098], [4.59, 6.734, 17.777], [5.982, 5.042, 19.603], [8.915, 1.469, 13.844], [2.058, 8.668, 13.143], [7.268, 0.041, 13.8], [5.315, 7.718, 15.036], [0.713, 5.113, 19.694], [8.877, 8.612, 19.346], [6.951, 1.435, 16.407], [9.768, 10.148, 13.71], [1.364, 4.657, 15.279], [2.278, 0.639, 14.653], [9.086, 5.169, 17.268], [9.972, 4.982, 15.47], [3.048, 0.729, 17.165]]}, "run_times": ["melt and quench of 2 cells with the learned potential PET-MAD, 64 runs (180 atoms): 2,368 to 6,278 s each on 4 vCPUs (AMD EPYC, Intel Xeon).", "r²SCAN relaxation, 126 runs (180 atoms): 95 to 953 s each on 16 vCPUs (AMD EPYC, Intel Xeon).", "HSE06 single point, 4 runs (180 atoms): 495 to 912 s each on 16 vCPUs (AMD EPYC, Intel Xeon)."]}